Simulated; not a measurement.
{"formula": "Rb2S", "space_group": "Fm-3m", "property": "Seebeck coefficient against doping and temperature", "of": {"carriers": "holes"}, "method": {"name": "Boltzmann equation at a constant relaxation time, on HSE06's bands with spin–orbit coupling, as our own script fitted them to its levels and r²SCAN's", "program": "The DFT code and BoltzTraP2 26.3.1", "known_error": "In our only tests with gaps over 1 eV in r²SCAN, on three oxides and TiCoSb, whose gaps reach 2.2 eV, it fell short of all 14 measured coefficients, typically by a third."}, "notes": ["BoltzTraP2 interpolated the bands from 60 k-points that symmetry leaves distinct, and misses further points near the edges by about 1 meV.", "Each mass is that of one parabolic band with as many holes and the same conductivity or Seebeck coefficient.", "While one sign of carrier conducts, the coefficient depends on how the relaxation time changes with energy, and not on its length. The second set of values has scattering in proportion to the density of states, which in doped crystals missed measurements by more, nearly always falling short, and sometimes had the wrong sign.", "Doping only moves the Fermi level in the static crystal's bands, which is crude at 10²¹ per cm³. Phonon drag and polarons are left out, and whether the crystal can be so doped or so heated isn't calculated.", "The remaining notes are on the crystal's structure and ground state.", "The gap in r²SCAN+rVV10 is typically 20 to 30% too narrow, by our tests."], "caution": "Some of these results are doubtful; see the notes after them.", "structure": {"cell": {"a": 7.707}, "sites": [["Rb", "8c", 0.25, 0.25, 0.25], ["S", "4a", 0, 0, 0]], "relaxed_in": "r²SCAN+rVV10", "starting_structure": "a measured one from the Crystallography Open Database"}, "values": {"net_doping_per_cm3": [1e+18, 1e+19, 1e+20, 1e+21], "seebeck_coefficient_microvolt_per_K": {"300 K": [814, 616, 418, 220], "600 K": [867, 669, 470, 272], "900 K": [892, 694, 496, 297]}, "seebeck_coefficient_with_scattering_by_density_of_states_microvolt_per_K": {"300 K": [796, 598, 400, 205], "600 K": [853, 655, 457, 258], "900 K": [886, 687, 489, 290]}, "conductivity_over_relaxation_time_1e18_per_ohm_m_s": {"300 K": [0.0063, 0.063, 0.63, 6.1], "600 K": [0.0051, 0.051, 0.51, 5.0], "900 K": [0.0042, 0.042, 0.42, 4.1]}, "fermi_level_below_the_valence_band_top_eV": {"300 K": [-0.19, -0.13, -0.07, 0.0], "600 K": [-0.42, -0.31, -0.19, -0.06], "900 K": [-0.68, -0.5, -0.32, -0.13]}, "conductivity_mass_in_electron_masses": {"300 K": [4.5, 4.5, 4.5, 4.6], "600 K": [5.5, 5.5, 5.5, 5.7], "900 K": [6.7, 6.7, 6.7, 6.8]}, "seebeck_mass_in_electron_masses": {"300 K": [12, 12, 12, 11], "600 K": [9.0, 9.0, 9.0, 8.7], "900 K": [7.3, 7.3, 7.3, 7.1]}, "highest_power_factor_over_relaxation_time_1e10_W_per_m_K2_s": {"300 K": 30, "600 K": 37, "900 K": 36}, "doping_at_that_power_factor_per_cm3": {"300 K": 1e+21, "600 K": 1e+21, "900 K": 1e+21}, "seebeck_coefficient_at_that_power_factor_microvolt_per_K": {"300 K": 220, "600 K": 272, "900 K": 297}, "gap_of_these_bands_eV": 2.97}, "ground_state": {"method": "r²SCAN+rVV10", "program": "dft", "energy_above_hull_meV_per_atom": 0, "magnetic_order": "none"}, "notes_on_the_results": {"notes": ["The bands are r²SCAN's, corrected by a fit to HSE06's own levels at 56 k-points. Near the edges the fit misses a point that is left out of it by about 1 meV, on average.", "The bands have a gap of 2.97 eV, against a gap of 2.41 eV in r²SCAN with spin–orbit coupling.", "Within 0.3 eV of their top, the valence bands have maxima at X (one valley) and at X (3 valleys, 0.01 eV lower). Valleys with a barrier of under 15 meV between them count as one.", "The highest power factor is sought among the dopings of 10¹⁷ to 10²¹ per cm³ that give the coefficient the carriers' own sign, and leave the Fermi level within 0.5 eV of the gap. At 300, 600 and 900 K it is still rising at one of those limits."]}, "run_times": {"this_property": ["r²SCAN single point, 2 runs (3 atoms): 3 s (5×5×5 k-mesh) and 3 s (7×7×7 k-mesh) on 4 vCPUs (AMD EPYC).", "r²SCAN single point with band energies, 2 runs (3 atoms, 5×5×5 k-mesh): 4 s (bands at 6 k-points) and 5 s (bands at 33 k-points) on 4 vCPUs (AMD EPYC).", "r²SCAN+SOC single point with band energies, 5 runs (3 atoms, 5×5×5 k-mesh): from 5 s (bands at 10 k-points) to 14 s (bands at 61 k-points) on 4 vCPUs (AMD EPYC), summing to 39 s.", "Gaussian-process model of a hybrid's correction to the bands, 3 runs: 1 s each on 4 vCPUs (AMD EPYC), summing to 3 s.", "HSE06+SOC single point with band energies, 2 runs (3 atoms, 4×4×4 k-mesh, light settings): 22 s (bands at 20 k-points) and 23 s (bands at 28 k-points) on 16 vCPUs (AMD EPYC).", "BoltzTraP2, band interpolation and Boltzmann transport (3 atoms, 4 bands, 60 irreducible k-points): 5 s on 4 vCPUs (AMD EPYC).", "BoltzTraP2, band interpolation and search for valleys (3 atoms, 4 bands, 60 irreducible k-points): 3 s on 4 vCPUs (AMD EPYC).", "Together these used 16 vCPU-minutes."]}}